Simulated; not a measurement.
{"formula": "NiGaCr4S8", "space_group": "F-43m", "property": "refractive index and optical absorption", "method": {"name": "r²SCAN by independent particles, moved to HSE06's gap, without excitons, local fields, phonons or spin–orbit coupling", "program": "dft", "known_error": "We have no test on magnets, and in our tests on 54 other crystals with direct gaps over 1.2 eV, it missed the refractive index measured below the gap by 3% on average."}, "notes": ["HSE06 can open a false gap in a magnetic chalcogenide, pnictide or intermetallic compound of V, Cr, Fe, Co or Ni that is really a metal, or make a real gap far too wide: in one of our tests three times the measured one.", "The onsets share the error of HSE06's gap. In our tests on 44 magnetic insulators of 3d metals, HSE06 missed the measured gap, mostly an edge of absorption, by 0.7 eV on average, and was usually too wide.", "The remaining notes are on the crystal's structure and ground state.", "r²SCAN's large moments can open a gap in a chalcogenide or pnictide of Fe, Co or Ni that is really a metal, as FeSe is, though a real gap may also be over twice as wide.", "r²SCAN can choose the wrong magnetic order, or give one to a crystal that really has none."], "caution": "Some of these results are doubtful; see the notes after them.", "values": {"refractive_index_at_long_wavelengths": 3.14, "electronic_permittivity": 9.86, "refractive_index_at_589_nm": 4.11, "abbe_number": null, "onset_of_direct_absorption_at_1_per_μm_eV": 1.58, "onset_above_band_gap_eV": 0.16, "onset_of_direct_absorption_at_10_per_μm_eV": 1.96, "direct_absorption_at_589_nm_per_μm": 21, "efficiency_of_an_ideal_solar_cell_0.5_μm_thick_by_direct_absorption_percent": 29.3}, "structure": {"cell": {"a": 9.891}, "sites": [["Ni", "4a", 0, 0, 0], ["Ga", "4c", 0.25, 0.25, 0.25], ["Cr", "16e", 0.6306, 0.6306, 0.6306], ["S", "16e", 0.384, 0.384, 0.384], ["S", "16e", 0.87, 0.87, 0.87]], "relaxed_in": "r²SCAN", "starting_structure": "a guess, made by putting other elements into another crystal's structure, and relaxing or resizing it with learned potentials"}, "ground_state": {"method": "r²SCAN", "program": "dft", "energy_above_hull_meV_per_atom": 0, "magnetic_order": "antiferromagnetic"}, "notes_on_the_results": {"notes": ["Every transition is moved up by 0.73 eV, which makes the least direct gap 1.42 eV, as in HSE06. That is also its band gap.", "The transition across r²SCAN's least direct gap is weak: its Kane energy 2|p|²/m is 0.12 eV, as a mean over polarisations. That is summed over the 2 transitions within about 0.03 eV of the lowest. The first transition at that point whose mean Kane energy is 1 eV or more lies 0.75 eV higher.", "Some polarisation reaches 1 per μm at 1.45 eV, and at 1.62 eV all of them do, a spread of 0.17 eV. In between, the strongest absorption falls back to 0.98 per μm, at 1.53 eV.", "Up to 8 eV, the mean ε₂, smoothed, has peaks of 8.8 at 2.2 eV, 9.1 at 3.6 eV and 10 at 4.6 eV.", "Light of 589 nm lies above the direct gap, so the index there is the real part of a complex one, which we haven't tested and which can change fast with the wavelength. The mean index doesn't rise from 656 nm to 486, where it is 3.85 and 3.30, so it has no Abbe number.", "Sunlight (AM1.5G) offers 31.9 mA/cm² above the band gap of 1.42 eV, of which a film 500 nm thick on a mirror, with no reflection at its front, absorbs 28.3. With only the radiative loss of a perfect absorber with that gap, a film's efficiency would be 29.3%. That is as uncertain as the absorption near the edge.", "The shift exceeds the gap that it corrects, so the strength of the absorption near the edge is uncertain. Where that absorption is strong, the index is uncertain too, even at long wavelengths. In a magnet one shift for all transitions is crude, and those within an ion's own shell, which colour many such crystals, are missing. Its magnetic order, with its orbitals, has less symmetry than the given structure, and so adds to any difference between polarisations. Domains, or warmth, would average that part out.", "The order of its spins splits polarisations that the given structure makes alike, so the spread of the onsets is unsure, and the birefringence may owe something to that order.", "The remaining notes are on the crystal's structure and ground state.", "In its magnetic order, a distortion strains the crystal by up to 2.0% and shifts atoms by up to 0.08 Å, which is averaged out in the structure that is given."]}, "run_times": {"this_property": ["HSE06 single point with band energies (28 atoms, 3×3×3 k-mesh, bands at 8 k-points, spin-polarised): 89 s on 32 vCPUs (AMD EPYC).", "r²SCAN single point with independent-particle optics, 2 runs (28 atoms, 96 k-points, spin-polarised): 56 s (1 k-point for the optics, 88 empty bands) and 22 min (147 empty bands) on 16 vCPUs (AMD EPYC).", "Together these used 7.0 vCPU-hours."]}}